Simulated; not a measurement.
{"material": "amorphous SiO₂/largely crystalline HfO₂ with an oxide layer of 50% La and 50% Na", "family": "dipole layers between amorphous silica and largely crystalline hafnia", "design": {"dopant": "Na", "codopant": "La", "share": 50}, "added_cations_1e14_per_cm2": {"La": 3.63, "Na": 3.63}, "method": "Learned potentials made this structure. NEP89 quenched the two films, and PET-MAD relaxed them, and then, with every mass set to 25 u, melted the middle of the stack at 5000 K, held it at 3200 K for 4.5 ps, cooled it to 1400 K in 9 ps and then to 100 K, and relaxed it. r²SCAN at 500 eV (PAW, Γ point, dipole correction) then relaxed it for up to 12 steps, towards 0.12 eV/Å. Atoms tagged 0 stayed where the potentials put them, and those tagged 2 moved as one body. The undoped stacks' and crystalline oxides' values were calculated beforehand in the DFT code, with the same PAW files. A threshold shift is the vacuum step of a blank, which is the same stack with a layer of HfO₂, less this stack's.", "check_against_measurements": "This method missed its check: for six elements, differences between mean shifts were 0.32 V off, where 0.25 was allowed and predicting no change gives 0.44. That supports a large change's direction, and not its size. The other quantities are unchecked. No measured shift was compared for Na.", "limits": "There is no silicon channel, gate metal or fixed charge, and the layer was put at the interface by hand. The potentials have no explicit long-range electrostatics. PET-MAD's energies favour large dipoles more than r²SCAN's do, so it probably exaggerates differences between layers. The slab's free faces can set its gap. The melt's height is fixed by an assumed volume for each oxide, which the added thickness mostly repeats.", "note": "This is one small glass. Its step scatters from glass to glass by 0.6 to 1.2 V, depending on the layer, so only the mean of many is a prediction. A state's shares are as the DFT code divides it among the atoms, and another division would give other shares.", "zero_of_the_shifts": "The blank only adds HfO₂ to HfO₂, which should shift nothing, yet its vacuum step lies 0.26 ± 0.05 V from that of the stack with no layer, for an unknown cause. So the zero of these shifts is unsure by about that much, and those from the blank were mostly more negative than the measured ones.", "threshold_shift_of_all_cells_V": {"mean": -1.167, "standard_error": 0.083, "cells": 125, "mean_from_the_stack_with_no_layer": -0.897}, "r2SCAN": {"vacuum_step_hafnia_less_silica_eV": -1.328, "slab_gap_eV": 4.124, "highest_filled_state_shares": {"O": 0.88, "Si": 0.0, "Hf": 0.03, "La": 0.07, "Na": 0.01}, "lowest_empty_state_shares": {"O": 0.4, "Si": 0.0, "Hf": 0.6, "La": 0.0, "Na": 0.0}, "threshold_shift_V": -0.192, "largest_force_left_eV_per_angstrom": 0.113, "dopants": {"La": {"effective_coordination_number": 4.86, "oxygen_bond_angstrom": 2.382, "share_of_its_oxygens_on_Si": 0.55, "share_of_its_oxygens_on_Hf": 0.65}, "Na": {"effective_coordination_number": 4.0, "oxygen_bond_angstrom": 2.371, "share_of_its_oxygens_on_Si": 0.4, "share_of_its_oxygens_on_Hf": 0.53}}, "Si_O_Si_bridges": 41, "oxygens_on_one_Si": 14, "O_O_bonds": 0}, "structure_from_the_learned_potentials": {"cell_angstrom": [10.5, 10.5, 29.0], "elements": "O Si O Si O O O Si O O Si Si O O Si Si O Si O Si O O O O O O Si O O Si Si O Si O O O O O O O O O Si O Si Si Si Si O O O O O O O O Si Si O O O O Si Si O O Si O O O O Si O O Hf O Hf O O O O O O O Hf Hf O Hf O O O O O O O O O O O Hf O Hf O O O Hf Hf O Hf O Hf O O O O Hf O O O O O Hf Hf Hf O Hf O Hf O O O O O Hf Hf O Hf Hf Hf O Hf O Hf O O O O O O La Na Na O Na La O Na La O La", "tags": "1001101011100111000101100011100111001000000110010111100010001011001111101211211111111112221221112222222121112221222121212221111122212112222111221111111111111111", "positions_angstrom": [[4.581, 3.484, 11.396], [8.084, 5.656, 6.617], [2.458, 1.23, 7.813], [2.971, 3.568, 11.36], [6.293, 5.179, 10.262], [4.621, 7.228, 5.522], [2.448, 3.284, 9.846], [8.967, 0.831, 7.202], [2.881, 9.999, 13.255], [6.196, 7.953, 10.482], [6.829, 6.534, 11.048], [7.81, 8.662, 6.819], [7.625, 8.585, 8.452], [8.448, 6.631, 10.642], [10.355, 6.547, 16.37], [6.67, 9.227, 9.593], [8.011, 5.58, 8.246], [2.859, 3.557, 5.784], [8.404, 7.239, 6.29], [8.806, 3.417, 11.659], [5.014, 1.647, 7.26], [3.725, 7.664, 12.075], [9.146, 1.758, 11.634], [6.356, 9.006, 6.187], [0.539, 3.223, 7.982], [4.599, 8.04, 7.986], [6.005, 3.617, 10.669], [9.281, 4.227, 10.256], [6.748, 6.348, 12.621], [5.016, 5.669, 5.936], [3.93, 6.607, 8.412], [7.378, 10.354, 10.552], [1.207, 7.408, 9.179], [2.813, 7.606, 14.47], [9.648, 1.973, 6.253], [4.716, 5.544, 7.514], [1.37, 0.828, 10.244], [10.43, 6.488, 8.97], [6.643, 5.344, 5.852], [5.637, 10.237, 8.775], [2.336, 6.854, 8.17], [2.965, 3.714, 7.396], [6.07, 1.26, 8.407], [7.18, 3.333, 11.758], [3.568, 8.564, 13.407], [10.417, 3.417, 6.463], [4.815, 8.59, 6.456], [3.022, 6.531, 11.224], [9.85, 0.458, 8.496], [9.895, 9.887, 10.955], [5.248, 6.694, 15.431], [1.622, 2.315, 15.532], [1.585, 7.141, 10.754], [3.967, 4.629, 5.189], [7.546, 1.38, 7.76], [0.984, 8.976, 9.061], [8.578, 0.164, 11.586], [3.644, 0.997, 6.671], [3.87, 9.921, 6.241], [9.304, 4.615, 6.232], [10.385, 7.552, 17.738], [1.226, 3.705, 5.481], [9.077, 5.675, 9.469], [5.744, 8.244, 15.19], [8.76, 9.914, 6.414], [3.258, 1.998, 5.425], [0.319, 10.343, 9.616], [8.277, 10.071, 13.038], [6.034, 2.464, 9.52], [2.621, 5.12, 11.906], [2.276, 2.695, 12.484], [2.073, 2.758, 8.348], [9.863, 2.682, 17.951], [3.27, 9.096, 21.989], [8.174, 3.966, 17.926], [8.57, 7.838, 20.063], [1.518, 7.982, 22.274], [1.313, 7.932, 20.096], [3.511, 2.263, 17.913], [8.851, 9.802, 16.649], [0.125, 10.29, 14.393], [9.825, 7.292, 15.004], [5.012, 2.097, 20.148], [8.713, 5.357, 19.322], [3.159, 1.354, 19.629], [3.318, 6.586, 16.106], [5.172, 7.528, 20.073], [10.268, 0.069, 23.377], [8.517, 4.167, 23.803], [5.016, 4.166, 23.811], [3.303, 7.536, 17.866], [8.52, 1.361, 23.752], [1.52, 9.421, 23.801], [6.861, 7.597, 18.046], [5.143, 9.142, 16.41], [1.208, 5.225, 19.101], [10.267, 9.097, 21.988], [8.517, 9.419, 23.803], [5.018, 6.61, 23.754], [3.269, 5.316, 23.379], [10.265, 1.32, 21.793], [3.27, 0.066, 23.38], [1.515, 6.611, 23.746], [8.425, 2.663, 20.161], [1.514, 1.362, 23.75], [10.212, 1.63, 19.655], [10.419, 6.486, 19.676], [7.319, 8.078, 15.016], [6.768, 0.067, 23.38], [3.27, 3.847, 21.988], [8.516, 2.731, 22.277], [8.78, 0.194, 19.485], [6.764, 3.848, 21.99], [3.27, 1.32, 21.797], [5.018, 9.418, 23.807], [9.071, 9.236, 14.746], [6.763, 6.57, 21.798], [1.121, 0.315, 19.002], [6.766, 9.098, 21.987], [1.552, 2.553, 20.127], [10.268, 6.569, 21.793], [8.517, 7.982, 22.277], [6.766, 5.316, 23.381], [1.806, 9.027, 18.356], [6.248, 4.763, 18.763], [8.249, 9.095, 18.396], [6.45, 10.04, 18.858], [5.038, 8.654, 18.389], [1.521, 4.169, 23.803], [3.269, 6.57, 21.796], [5.021, 1.361, 23.756], [3.578, 9.932, 19.052], [8.519, 6.608, 23.747], [5.231, 3.345, 17.016], [6.901, 6.359, 19.678], [10.269, 3.845, 21.988], [5.018, 7.98, 22.278], [1.52, 2.731, 22.276], [10.269, 5.317, 23.376], [1.906, 9.704, 16.583], [6.881, 1.351, 19.68], [5.088, 8.914, 13.876], [5.017, 2.73, 22.28], [6.766, 1.322, 21.796], [9.422, 4.226, 12.913], [9.371, 5.268, 16.624], [3.982, 6.235, 9.97], [1.337, 5.905, 16.109], [4.966, 2.219, 15.538], [1.093, 0.761, 12.533], [1.089, 3.922, 13.939], [0.104, 0.826, 16.409], [6.851, 2.312, 17.964], [3.295, 5.946, 19.695], [7.604, 5.642, 14.587], [3.742, 4.751, 16.75], [10.302, 6.374, 12.149], [3.289, 0.72, 15.464], [6.966, 4.23, 16.266], [1.569, 3.693, 17.345]]}, "structure_after_r2SCAN": {"cell_angstrom": [10.5, 10.5, 29.0], "elements": "O Si O Si O O O Si O O Si Si O O Si Si O Si O Si O O O O O O Si O O Si Si O Si O O O O O O O O O Si O Si Si Si Si O O O O O O O O Si Si O O O O Si Si O O Si O O O O Si O O Hf O Hf O O O O O O O Hf Hf O Hf O O O O O O O O O O O Hf O Hf O O O Hf Hf O Hf O Hf O O O O Hf O O O O O Hf Hf Hf O Hf O Hf O O O O O Hf Hf O Hf Hf Hf O Hf O Hf O O O O O O La Na Na O Na La O Na La O La", "tags": "1001101011100111000101100011100111001000000110010111100010001011001111101211211111111112221221112222222121112221222121212221111122212112222111221111111111111111", "positions_angstrom": [[4.61, 3.496, 11.408], [8.084, 5.656, 6.617], [2.458, 1.23, 7.813], [2.998, 3.57, 11.352], [6.317, 5.178, 10.259], [4.621, 7.228, 5.522], [2.47, 3.299, 9.838], [8.967, 0.831, 7.202], [3.095, 9.99, 13.188], [6.214, 7.949, 10.486], [6.85, 6.53, 11.059], [7.81, 8.662, 6.819], [7.625, 8.585, 8.452], [8.466, 6.632, 10.643], [10.657, 6.547, 16.339], [6.688, 9.235, 9.609], [8.011, 5.58, 8.246], [2.859, 3.557, 5.784], [8.404, 7.239, 6.29], [8.846, 3.4, 11.64], [5.014, 1.647, 7.26], [3.809, 7.614, 12.076], [9.208, 1.762, 11.604], [6.356, 9.006, 6.187], [0.539, 3.223, 7.982], [4.599, 8.04, 7.986], [6.032, 3.618, 10.667], [9.314, 4.233, 10.249], [6.777, 6.315, 12.626], [5.016, 5.669, 5.936], [3.93, 6.607, 8.412], [7.427, 10.338, 10.579], [1.21, 7.411, 9.178], [3.06, 7.644, 14.526], [9.648, 1.973, 6.253], [4.716, 5.544, 7.514], [1.396, 0.862, 10.167], [10.43, 6.488, 8.97], [6.643, 5.344, 5.852], [5.637, 10.237, 8.775], [2.336, 6.854, 8.17], [2.965, 3.714, 7.396], [6.07, 1.26, 8.407], [7.223, 3.309, 11.728], [3.764, 8.551, 13.395], [10.417, 3.417, 6.463], [4.815, 8.59, 6.456], [3.056, 6.525, 11.216], [9.85, 0.458, 8.496], [9.954, 9.892, 10.942], [5.524, 6.724, 15.416], [1.916, 2.322, 15.543], [1.63, 7.164, 10.747], [3.967, 4.629, 5.189], [7.546, 1.38, 7.76], [0.984, 8.976, 9.061], [8.65, 0.167, 11.597], [3.644, 0.997, 6.671], [3.87, 9.921, 6.241], [9.304, 4.615, 6.232], [10.704, 7.549, 17.703], [1.226, 3.705, 5.481], [9.077, 5.677, 9.467], [6.009, 8.267, 15.128], [8.76, 9.914, 6.414], [3.258, 1.998, 5.425], [0.336, 10.352, 9.593], [8.444, 10.093, 13.069], [6.031, 2.461, 9.52], [2.616, 5.114, 11.877], [2.33, 2.681, 12.484], [2.073, 2.758, 8.348], [10.213, 2.694, 17.929], [3.646, 9.09, 21.962], [8.515, 3.986, 17.9], [8.927, 7.851, 20.05], [1.894, 7.975, 22.248], [1.676, 7.949, 20.07], [3.891, 2.226, 17.883], [9.137, 9.796, 16.616], [0.365, 10.298, 14.362], [10.118, 7.299, 14.98], [5.381, 2.1, 20.128], [9.076, 5.376, 19.29], [3.53, 1.343, 19.608], [3.611, 6.552, 16.099], [5.542, 7.55, 20.041], [10.645, 0.062, 23.35], [8.893, 4.16, 23.776], [5.392, 4.159, 23.784], [3.663, 7.552, 17.818], [8.896, 1.354, 23.725], [1.896, 9.414, 23.774], [7.224, 7.608, 18.009], [5.51, 9.195, 16.368], [1.568, 5.257, 19.076], [10.644, 9.09, 21.961], [8.893, 9.412, 23.776], [5.394, 6.603, 23.727], [3.646, 5.31, 23.352], [10.641, 1.313, 21.766], [3.646, 0.059, 23.353], [1.891, 6.604, 23.719], [8.788, 2.666, 20.141], [1.89, 1.355, 23.723], [10.576, 1.639, 19.626], [10.78, 6.507, 19.649], [7.581, 8.081, 14.911], [7.144, 0.06, 23.353], [3.647, 3.84, 21.962], [8.892, 2.724, 22.25], [9.147, 0.207, 19.451], [7.14, 3.841, 21.963], [3.646, 1.313, 21.77], [5.395, 9.411, 23.78], [9.33, 9.225, 14.734], [7.139, 6.564, 21.771], [1.481, 0.325, 18.988], [7.142, 9.092, 21.96], [1.928, 2.556, 20.088], [10.644, 6.562, 21.766], [8.893, 7.975, 22.25], [7.143, 5.309, 23.354], [2.176, 9.05, 18.332], [6.619, 4.788, 18.734], [8.603, 9.103, 18.385], [6.809, 10.051, 18.836], [5.402, 8.67, 18.342], [1.897, 4.162, 23.776], [3.645, 6.563, 21.769], [5.398, 1.354, 23.729], [3.944, 9.93, 19.035], [8.896, 6.601, 23.72], [5.572, 3.316, 16.974], [7.266, 6.377, 19.648], [10.645, 3.838, 21.961], [5.394, 7.973, 22.251], [1.896, 2.724, 22.249], [10.645, 5.31, 23.349], [2.253, 9.754, 16.577], [7.249, 1.355, 19.653], [5.301, 8.898, 13.816], [5.393, 2.723, 22.253], [7.143, 1.315, 21.769], [9.467, 4.206, 12.899], [9.658, 5.285, 16.594], [3.999, 6.212, 9.957], [1.629, 5.876, 16.092], [5.303, 2.238, 15.468], [1.26, 0.685, 12.463], [1.155, 3.862, 13.988], [0.406, 0.811, 16.38], [7.197, 2.323, 17.948], [3.653, 5.988, 19.652], [7.813, 5.632, 14.544], [4.093, 4.736, 16.743], [10.406, 6.232, 12.066], [3.587, 0.77, 15.368], [7.294, 4.221, 16.234], [1.94, 3.662, 17.37]]}, "run_times": ["melt and quench of 2 cells with the learned potential PET-MAD, 64 runs (160 atoms): 2,275 to 6,032 s each on 4 vCPUs (AMD EPYC, Intel Xeon).", "r²SCAN relaxation, 125 runs (160 atoms): 146 to 963 s each on 16 vCPUs (AMD EPYC, Intel Xeon).", "HSE06 single point, 4 runs (160 atoms): 442 to 851 s each on 16 vCPUs (AMD EPYC, Intel Xeon)."]}